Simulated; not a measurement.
{"formula": "MgTiNiPt", "space_group": "F-43m", "property": "relaxed structure and formation energy", "method": {"name": "r²SCAN", "program": "dft", "known_error": "On magnetic metals in our tests, it missed measured formation enthalpies by 0.08 eV per atom and volumes by 2% on average. Its competing phases and elements may have used any of our builds. Put on one zero, their energies agreed within 0.13 meV per atom in nine of ten, but about one magnetic run in fifty ended in another state."}, "notes": ["A learned potential took the relaxation's first steps, and DFT finished it. No distortion of lower symmetry was looked for, except any that an order of spins or orbitals brings, so the crystal may be unstable against one.", "The values with spin–orbit coupling rest on a further run, with no atom moved and the spins started along c. All the others leave it out.", "The hull is built from a list of measured and predicted phases of these elements, in the same method. Most of those were relaxed by a learned potential and then loosely by DFT, which in a few left the potential's cell as it was.", "In our tests the cohesive energies of 22 transition metals missed by 0.4 eV per atom on average, and a compound carries its elements' errors in proportion.", "The states at the Fermi level are averaged over about 0.1 eV.", "Our list of phases has no other structure of this formula, so none was compared."], "caution": "Some of these results are doubtful; see the notes after them.", "values": {"formation_energy_eV_per_atom": -0.64, "energy_above_hull_meV_per_atom": 71, "cohesive_energy_eV_per_atom": 4.82, "band_gap_eV": 0.0, "states_at_fermi_level_per_eV_per_atom": 0.3, "unenhanced_sommerfeld_coefficient_mJ_per_K2_per_mol_of_atoms": 0.72, "density_g_per_cm3": 9.3, "volume_Å3_per_atom": 14.55, "magnetic_order": "antiferromagnetic", "kind_of_order_is_decided_in_this_method": true, "net_moment_μB_per_formula_unit": 0.0, "formation_energy_with_spin_orbit_eV_per_atom": -0.634, "band_gap_with_spin_orbit_eV": 0.0, "states_at_fermi_level_with_spin_orbit_per_eV_per_atom": 0.32, "dimensions_of_bonding": 3, "is_polar": false, "nearest_neighbours_Å": {"Mg–Ni": 2.66, "Mg–Pt": 2.66, "Ti–Ni": 2.66}, "neighbours": {"Mg": "4 Ni at 2.66 Å, 4 Pt at 2.66 Å and 6 Ti at 3.08 Å", "Ti": "4 Ni at 2.66 Å, 4 Pt at 2.66 Å and 6 Mg at 3.08 Å", "Ni": "4 Mg at 2.66 Å, 4 Ti at 2.66 Å and 6 Pt at 3.08 Å", "Pt": "4 Mg at 2.66 Å, 4 Ti at 2.66 Å and 6 Ni at 3.08 Å"}, "lowest_mixture_of_other_formulas": [{"formula": "Mg3TiPt2", "space_group": "Fd-3m", "share_of_atoms": 0.5, "formation_energy_eV_per_atom": -0.777, "structure_is_by_analogy": true}, {"formula": "TiNi3", "space_group": "P6_3/mmc", "share_of_atoms": 0.333, "formation_energy_eV_per_atom": -0.465, "structure_is_from": "the Materials Project"}, {"formula": "TiPt", "space_group": "P2_1/m", "share_of_atoms": 0.167, "formation_energy_eV_per_atom": -1.005, "structure_is_by_analogy": true}], "energy_above_that_mixture_meV_per_atom": 71}, "structure": {"cell": {"a": 6.151}, "sites": [["Mg", "4a", 0, 0, 0], ["Ti", "4b", 0.5, 0.5, 0.5], ["Ni", "4c", 0.25, 0.25, 0.25], ["Pt", "4d", 0.75, 0.75, 0.75]], "relaxed_in": "r²SCAN", "before_relaxation": {"source": "a calculated one from the Alexandria database", "space_group": "F-43m", "cell": {"a": 6.197}, "sites": [["Mg", "4a", 0, 0, 0], ["Ti", "4b", 0.5, 0.5, 0.5], ["Ni", "4c", 0.25, 0.25, 0.25], ["Pt", "4d", 0.75, 0.75, 0.75]]}}, "notes_on_the_results": {"notes": ["The formation energy is relative to hcp Mg, ω-Ti (lower in r²SCAN than its usual form), ferromagnetic fcc Ni and fcc Pt.", "Only some starts reach its moments, and DFT often gives such a metal moments that the real one lacks, so this one's may not be real."]}, "run_times": {"relaxation_and_ground_state": ["The learned potential PET-OMat, first guess at the structure, which DFT may not use (4 atoms): 9 s on 4 vCPUs (AMD EPYC).", "r²SCAN single point, 8 runs: from 6 s (4 atoms, 8×8×8 k-mesh, light settings) to 16 s (8 atoms, 256 k-points, spin-polarised, light settings) on 4 vCPUs (AMD EPYC), summing to 76 s.", "r²SCAN single point (8 atoms, 864 k-points, spin-polarised): 14 s on 16 vCPUs (AMD EPYC).", "r²SCAN relaxation, 3 runs (4 atoms): from 8 s (9×9×9 k-mesh, 4 steps) to 18 s (15×15×15 k-mesh, 4 steps) on 4 vCPUs (AMD EPYC), summing to 36 s.", "r²SCAN relaxation (8 atoms, 864 k-points, spin-polarised, 4 steps): 15 s on 16 vCPUs (AMD EPYC).", "r²SCAN single point with band energies, 3 runs (8 atoms, 864 k-points, spin-polarised): from 14 s (bands at 24 k-points) to 33 s (bands at 663 k-points) on 16 vCPUs (AMD EPYC), summing to 64 s.", "r²SCAN single point with density of states (8 atoms, 196 k-points, 1,568-point k-mesh for the density of states, spin-polarised): 15 s on 16 vCPUs (AMD EPYC).", "r²SCAN+SOC single point with density of states (8 atoms, 196 k-points, 1,568-point k-mesh for the density of states): 82 s on 16 vCPUs (Intel Xeon).", "Together these used 59 vCPU-minutes."]}}